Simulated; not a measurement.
{"formula": "Ba4GaI2Br", "space_group": "P2/m", "property": "band gap", "method": {"name": "HSE06, without phonons or spin–orbit coupling, but for the values that name the coupling", "program": "dft", "known_error": "In our tests HSE06 closed several narrow gaps, of up to 0.3 eV, and an optical one of 0.75 eV. A zero can also be false where the real crystal has a lower symmetry."}, "notes": ["The calculation keeps the crystal's symmetry, so it could miss a gap that needs orbitals or charges to order, or atoms to pair."], "structure": {"cell": {"a": 8.4, "b": 4.686, "c": 8.786, "beta": 107.71}, "sites": [["Ba", "2m", 0.2463, 0, 0.7764], ["Ba", "2n", 0.2336, 0.5, 0.2241], ["Ga", "1a", 0, 0, 0], ["I", "1f", 0, 0.5, 0.5], ["I", "1g", 0.5, 0, 0.5], ["Br", "1e", 0.5, 0.5, 0]], "relaxed_in": "r²SCAN+rVV10", "starting_structure": "a calculated one from the Alexandria database"}, "values": {"band_gap_eV": 0.0, "band_gap_with_spin_orbit_eV": 0.0}, "ground_state": {"method": "r²SCAN+rVV10", "program": "dft", "energy_above_hull_meV_per_atom": 17, "band_gap_eV": 0.0, "band_gap_with_spin_orbit_eV": 0.0, "magnetic_order": "none"}, "notes_on_the_results": {"notes": ["When HSE06 is made self-consistent with spin–orbit coupling, there is still no gap."]}, "run_times": {"this_property": ["HSE06 single point with band energies (8 atoms, 50 k-points, bands at 13 k-points): 42 s on 16 vCPUs (Intel Xeon).", "r²SCAN+SOC single point with band energies (8 atoms, 80 k-points, with a search for the band edges over many further k-points): 59 s on 16 vCPUs (Intel Xeon).", "HSE06+SOC single point with band energies (8 atoms, 50 k-points, bands at 5 k-points): 3.5 min on 32 vCPUs (Intel Xeon).", "r²SCAN single point (8 atoms, 32 k-points): 16 s on 4 vCPUs (Intel Xeon).", "r²SCAN single point (8 atoms, 280 k-points): 11 s on 16 vCPUs (Intel Xeon).", "r²SCAN single point with band energies (8 atoms, 140 k-points, bands at 216 k-points): 22 s on 16 vCPUs (Intel Xeon).", "Together these used 2.5 vCPU-hours."]}}